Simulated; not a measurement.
{"formula": "Hf7B4C4", "space_group": "Immm", "property": "electric field gradients and quadrupole couplings", "method": {"name": "r²SCAN", "program": "dft", "known_error": "In our tests on 74 crystals, 83 quadrupole couplings of various elements lay typically 10% from the measured ones, and within 25% four times in five, though small ones can be far off."}, "notes": ["The gradients are for atoms at rest. Vzz is the tensor's principal value of largest size. A coupling is the size of eQVzz/h, for the isotope's tabulated quadrupole moment Q (Stone, IAEA, INDC(NDS)-0833, 2021). A site's number counts its element's sites in the structure's order.", "Spin–orbit coupling is left out, which can move the gradients at and beside Hf. In our tests it moved some heavy elements' by next to nothing, and Bi's in Bi₂Se₃ by over half."], "caution": "Some of these results are doubtful; see the notes after them.", "structure": {"cell": {"a": 3.225, "b": 3.362, "c": 33.693}, "sites": [["Hf", "2a", 0, 0, 0], ["Hf", "4j", 0.5, 0, 0.0799], ["Hf", "4j", 0.5, 0, 0.2165], ["Hf", "4j", 0.5, 0, 0.3504], ["B", "4i", 0, 0, 0.4728], ["B", "4j", 0.5, 0, 0.4447], ["C", "4j", 0.5, 0, 0.146], ["C", "4j", 0.5, 0, 0.2849]], "relaxed_in": "r²SCAN", "starting_structure": "a calculated one, made by putting other elements into a structure from the Materials Project or the Crystallography Open Database and relaxing it with the learned potential PET-OMat"}, "values": {"sites": {"Hf1": {"Vzz_1e21_V_per_m2": 6.32, "asymmetry": 0.92, "isotope": "177Hf", "quadrupole_coupling_size_MHz": 515, "highest_NQR_line_MHz": 100}, "Hf2": {"Vzz_1e21_V_per_m2": -18.8, "asymmetry": 0.56, "isotope": "177Hf", "quadrupole_coupling_size_MHz": 1535, "highest_NQR_line_MHz": 318}, "Hf3": {"Vzz_1e21_V_per_m2": -3.42, "asymmetry": 0.24, "isotope": "177Hf", "quadrupole_coupling_size_MHz": 278, "highest_NQR_line_MHz": 59.3}, "Hf4": {"Vzz_1e21_V_per_m2": 16.8, "asymmetry": 0.09, "isotope": "177Hf", "quadrupole_coupling_size_MHz": 1368, "highest_NQR_line_MHz": 293}, "B1": {"Vzz_1e21_V_per_m2": -0.3, "asymmetry": 0.43, "Vzz_axis": "along b", "isotope": "11B", "quadrupole_coupling_size_MHz": 0.296, "highest_NQR_line_MHz": 0.152}, "B2": {"Vzz_1e21_V_per_m2": -0.58, "asymmetry": 0.17, "Vzz_axis": "along b", "isotope": "11B", "quadrupole_coupling_size_MHz": 0.571, "highest_NQR_line_MHz": 0.287}, "C1": {"Vzz_1e21_V_per_m2": 0.27, "asymmetry": 0.98}, "C2": {"Vzz_1e21_V_per_m2": -0.91, "asymmetry": 0.12}}}, "ground_state": {"method": "r²SCAN", "program": "dft", "energy_above_hull_meV_per_atom": 45, "magnetic_order": "none"}, "notes_on_the_results": {"notes": ["By Löwdin's projections, B1's p orbital along the axis of Vzz holds 0.94 electrons, and the two across it 0.83 each on average; B2's p orbital along the axis of Vzz holds 0.96 electrons, and the two across it 0.86 each on average. These counts move charge from anions to cations, so they compare only between sites with like neighbours, and to about 0.03 electron. In our tests an imbalance of under 0.2 electron followed the gradient poorly.", "At Hf1, Hf2, Hf3, Hf4, C1 and C2, a coarser mesh of k-points may change the gradient by up to a quarter, or by 0.04 × 10²¹ V/m² where it is small.", "Where the asymmetry is near 1, Vzz's sign and axis say little."]}, "run_times": {"this_property": ["r²SCAN single point with electric field gradients, 2 runs (15 atoms): 19 s (484 k-points) and 36 s (1,280 k-points) on 16 vCPUs.", "r²SCAN single point (15 atoms, 484 k-points): 31 s on 16 vCPUs (AMD EPYC).", "Together these used 23 vCPU-minutes."]}}